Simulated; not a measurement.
{"formula": "RbCu2TaTe4", "space_group": "Ama2", "property": "large polarons", "method": {"name": "r²SCAN+rVV10, by Fröhlich's model and Feynman's solution of it, from the band masses, the Born charges and the vibrations at Γ, with the response to a field in r²SCAN", "program": "dft", "known_error": "In our tests on six simple semiconductors and halides, the electrons' coupling lay within 20% of the value that follows from measurements in five (listed by Devreese, arXiv:cond-mat/0004497) and was half of it in CuCl (whose measured phonon we took from memory), and holes, edges of d or f bands and compounds of Pb, Bi or Po weren't tested."}, "notes": ["Spin–orbit coupling is left out. Where an edge is made of the levels of Ta or Te, other than s levels, it can change that carrier's mass severalfold, and the other values change with the mass.", "Masses are in electron masses, at the polar phonons' energy from each band edge, and α is the Fröhlich coupling. The model leaves out short-range forces, which can trap a carrier whatever its α.", "Here k is in the reciprocal vectors of the cell that is given.", "The remaining notes are on the crystal's structure and ground state.", "r²SCAN+rVV10 puts Cu's and Ag's filled d levels too high, so such a compound's gap is typically 0.6 to 1.1 eV too narrow, and can close."], "caution": "Some of these results are doubtful; see the notes after them.", "values": {"electron_frohlich_coupling": null, "electron_polaron_binding_meV": null, "electron_polaron_mass_m_e": null, "hole_frohlich_coupling": null, "hole_polaron_binding_meV": null, "hole_polaron_mass_m_e": null, "mean_longitudinal_polar_phonon_meV": null}, "structure": {"cell": {"a": 8.153, "b": 20.351, "c": 5.95}, "sites": [["Rb", "4b", 0.25, 0.186, 0], ["Cu", "4a", 0, 0, 0.2538], ["Cu", "4b", 0.25, 0.396, 0.2438], ["Ta", "4b", 0.25, 0.3957, 0.7435], ["Te", "4b", 0.25, 0.2907, 0.491], ["Te", "4b", 0.25, 0.5018, 0.4845], ["Te", "8c", 0.0123, 0.1052, 0.4985]], "relaxed_in": "r²SCAN+rVV10", "starting_structure": "a calculated one from the Materials Project"}, "ground_state": {"method": "r²SCAN+rVV10", "program": "dft", "energy_above_hull_meV_per_atom": 0, "magnetic_order": "none"}, "notes_on_the_results": {"notes": ["A polar vibration is so soft that the coupling depends on small errors in the forces. The lowest polar one lies at 32 cm⁻¹, and its kinetic energy is 81% Te and 12% Cu. Adding (2.5 meV)² to the square of each vibration's energy changes the coupling by more than our limit of 8%.", "ε∞ is 6.90 and ε₀ is 9.59, and 1/ε∞ − 1/ε₀, as a mean over directions, is 0.0401. The longitudinal polar modes that screen most lie between 5 and 29 meV. One mean stands for them only roughly. Of all this, only ε∞ counts as a value.", "Electrons, at the zone-boundary point k = (0, 1, 0): the conductivity mass is 1.6, and α uses ⟨√m⟩² = 1.8. Summed over the polar modes, α is 2.44, and with a mean phonon of 8 meV the length √(ħ/2mω) is 16.1 Å. The polaron is bound by 20.4 meV, and its mass is 2.7. By direction and band, the masses run from about 0.95 to 6.6 or more, so one mass stands for them only roughly. None of these numbers for the electrons counts as a value, since they rest on that soft vibration, and since in r²SCAN+rVV10 another valley at a point near k = (0, 0, 0.46), or a flat stretch of the band, lies within 0.05 eV of their edge, and the model leaves that out.", "Holes, at the zone-boundary point k = (0, 0.5, 0.5): the conductivity mass is 0.58, and α uses ⟨√m⟩² = 0.61. Summed over the polar modes, α is 1.27, and with a mean phonon of 9 meV the length √(ħ/2mω) is 27.1 Å. The polaron is bound by 11.1 meV, and its mass is 0.75. With the band's anisotropy, the coupling is taken to add to the polaron's mass as α = 1.41 would in a round band. None of these numbers for the holes counts as a value, since they rest on that soft vibration, and since in r²SCAN+rVV10 another valley at the zone-boundary point k = (0, 1, 0), or a flat stretch of the band, lies within 0.05 eV of their edge, and the model leaves that out.", "With so narrow a calculated gap, ε∞ and a light band's mass can be far off, and the polarons' values with them."]}, "run_times": {"this_property": ["r²SCAN+rVV10 finite-difference Γ-point phonons with their ground state (16 atoms, 48 k-points): 4.8 min on 16 vCPUs (AMD EPYC).", "r²SCAN DFPT permittivity and Born charges with their ground state (16 atoms, 48 k-points, further k-points of its own for the field's response): 5 s on one H100 GPU.", "r²SCAN+rVV10 single point with band energies, 5 runs (16 atoms, 24 k-points): from 8 s (bands at 14 k-points) to 54 s (bands at 105 k-points) on 16 vCPUs, summing to 2.4 min.", "r²SCAN+rVV10 single point with band energies, 2 runs (16 atoms, 24 k-points): 48 s (bands at 8 k-points) and 69 s (bands at 13 k-points) on 4 vCPUs (Intel Xeon).", "Together these used 2.1 vCPU-hours and 5 s of an H100."]}}